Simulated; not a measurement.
{"subject": "Diffusion of P in place of Co, with one Co vacancy, along the Σ11 (113)[1-10] symmetric tilt boundary of CoSi2 (fluorite)", "series": ["Vacancies, alone or with a guest, diffusing along the Σ11 (113)[1-10] symmetric tilt boundary of CoSi2 (fluorite), in which the moving element changes", "Diffusion of P in place of Co, with one Co vacancy, along grain boundaries of CoSi2 (fluorite), in which the boundary changes"], "method": "Plane-wave PAW r²SCAN, at a cutoff of 510 eV, with no spin–orbit coupling, zero-point energy, tunnelling or entropy. The periodic cell has 180 sites and one defect, 8.4 Å from its images. Its size is fixed, as are the atoms at its second boundary, 12.1 Å away. The perfect crystal's cell has 96 sites, and meshes that are about as dense. The perfect crystal's lowest form was also relaxed in r²SCAN in a cell of 324 sites. That changes its lowest energy by -0.11 eV in r²SCAN, and the segregation energies count from there. PBEsol and RPBE take r²SCAN's change. The perfect crystal's barriers are still the smaller cell's. A learned potential proposed the defect's forms and the hops between them, some of several atoms at once, within about 4.5 Å of the boundary. An optimiser of ours then relaxed on r²SCAN's forces the forms that might be lowest, and the forms and saddles of the lowest routes, aiming at 0.03 eV/Å, on 4 k-points and with a Gaussian smearing of 0.25 eV. Those runs had no spin. It passed by those of the host's hops that the potential, corrected by the case's DFT results, put about 0.3 eV or more under their route's top. For some lesser hop it found only a path that stays under the route's top, and no saddle. Hops in which atoms pass from site to site in a ring round the cell, or that take an antisite about half its width from the rest of the defect, were left out. Each relaxed hop was traced from end to end, in steps that move no atom by more than about 1 Å, so a short one may have no points but its ends and its top. No frequencies were calculated. Each energy is a single point on 25 k-points, with a search for lower electronic states, extrapolated from a smearing of 0.15 eV. There the program solves a few k-points and interpolates to the rest, and the search's trials take a coarser mesh. The other methods are such single points on r²SCAN's deciding structures, on 25 k-points, scaled to their own volume of CoSi2: PBEsol (390 eV, lengths × 0.9993) and RPBE (390 eV, lengths × 1.0144). Lengths, charges and moments are r²SCAN's. A route is a chain of hops that carries P on without end, at least partly along the named direction, and its migration barrier is its highest point over that defect's lowest form. A guest and its vacancy or extra atom travel together, within about half the cell's width, so routes on which they part are left out. Of the host's atoms only Co was sent from site to site, so forms and routes with antisites weren't sought, though any that turned up count. They could raise or lower the barrier. Each migration barrier counts from the lowest state in its own cell, so where the boundary binds the mover it can have a higher one than the crystal and still carry more.", "known_errors": "In random cases without a gap, a second search, twice as hard and on another potential, changed the easiest direction's value by 0.03 eV on average (2% of the mean value), and by over 0.1 eV in 4 of 32, and the other direction's by 0.02 eV on average (1% of the mean value), and by over 0.1 eV in 3 of 32. In tests, mostly of metals' grain boundaries, a new search in a cell of about twice the area changed the easiest direction's value by 0.15 eV on average (8% of the mean value), and by over 0.1 eV in 7 of 12, and the other direction's by 0.13 eV on average (6% of the mean value), and by over 0.1 eV in 3 of 11. One ordered boundary or interface at 0 K isn't a real one, which is more disordered and has many routes. ", "lab_check": "Too few measurements could be compared to pass or fail our migration barriers in conducting compounds. The mean error of r²SCAN was 1.56 eV for 3 loosely measured activation energies of guests in films of TiN (205% of their size, with all of ours too high). Such measurements disagree widely, and a film may have open gaps between its grains.", "clean_boundary": {"method": "r²SCAN", "crystal": "fluorite", "sigma": 11, "disorientation_deg": 50.48, "energy_J_m2": 1.024, "excess_volume_A": 0.06, "roomiest_hole_radius_A": 2.29, "roomiest_hole_radius_in_the_bulk_A": 2.3, "repeat_in_coincidence_cells": 2, "found_by": "A search of 2,272 trials on interatomic potentials, ranked by the learned PET-MAD, varied the grains' slide, the boundary's number of atoms and its repeat, at the crystal's composition. r²SCAN relaxed the lowest candidates, and this is the lowest of those that ended soundly, or the simplest that ties with it."}, "doubts": ["At the boundary a lone Co vacancy's lowest route passes through antisites in r²SCAN. Those weren't sought systematically beside the guest, so the guest's barrier may be too high, and its values don't compare with that vacancy's.", "Some of these results are doubtful; see the notes after them."], "in_the_perfect_crystal": [{"defect": "P in place of Co, with one Co vacancy", "searched": {"PET-MAD": {"starts": 108, "forms": 52, "paths": 378}, "r²SCAN": {"forms": 6, "paths": 4}}, "forms": [{"form": "A", "P": {"neighbours_A": {"Si": [2.45, 2.45, 2.45, 2.45, 2.45, 2.45, 2.45, 2.45]}, "next_atom_beyond_those_A": 3.73, "Voronoi_volume_A3": 12.8, "from_the_nearest_Co_site_A": 0.0, "Bader_charge_e": -1.7}, "emptiest_Co_site_before_it_was_emptied": {"neighbours_A": {"Si": [2.3, 2.3, 2.3, 2.3, 2.3, 2.3, 2.3, 2.3]}, "next_atom_beyond_those_A": 3.76, "Voronoi_volume_A3": 10.6}, "nearest_atom_to_that_site_now_A": 2.24, "P_to_that_A": 5.32, "over_the_lowest_form_eV": {"r²SCAN": 0.0}}, {"form": "B", "P": {"neighbours_A": {"Si": [2.43, 2.43, 2.46, 2.46, 2.46, 2.46, 2.47, 2.48]}, "next_atom_beyond_those_A": 3.72, "Voronoi_volume_A3": 12.8, "from_the_nearest_Co_site_A": 0.02, "Bader_charge_e": -1.69}, "emptiest_Co_site_before_it_was_emptied": {"neighbours_A": {"Si": [2.3, 2.3, 2.3, 2.3, 2.3, 2.3, 2.3, 2.3]}, "next_atom_beyond_those_A": 3.76, "Voronoi_volume_A3": 10.6}, "nearest_atom_to_that_site_now_A": 2.24, "P_to_that_A": 6.5, "over_the_lowest_form_eV": {"r²SCAN": 0.04}}, {"form": "C", "P": {"neighbours_A": {"Si": [2.4, 2.41, 2.43, 2.44, 2.44, 2.44, 2.52, 2.53]}, "next_atom_beyond_those_A": 3.68, "Voronoi_volume_A3": 12.7, "from_the_nearest_Co_site_A": 0.11, "Bader_charge_e": -1.67}, "emptiest_Co_site_before_it_was_emptied": {"neighbours_A": {"Si": [2.3, 2.3, 2.3, 2.3, 2.3, 2.3, 2.3, 2.3]}, "next_atom_beyond_those_A": 3.76, "Voronoi_volume_A3": 10.6}, "nearest_atom_to_that_site_now_A": 2.08, "P_to_that_A": 3.87, "over_the_lowest_form_eV": {"r²SCAN": 0.08}}, {"form": "D", "P": {"neighbours_A": {"Co": [2.23, 2.23], "Si": [2.49, 2.5, 2.51, 2.51]}, "next_atom_beyond_those_A": 2.84, "Voronoi_volume_A3": 14.9, "from_the_nearest_Co_site_A": 2.0, "Bader_charge_e": -0.68}, "antisites": ["P on Si, 2.3 Å from the empty site", "Si on Co, 3.8 Å from the empty site"], "element_of_the_empty_site": "Co", "emptiest_Co_site_before_it_was_emptied": {"neighbours_A": {"Si": [2.3, 2.3, 2.3, 2.3, 2.3, 2.3, 2.3, 2.3]}, "next_atom_beyond_those_A": 3.76, "Voronoi_volume_A3": 10.6}, "nearest_atom_to_that_site_now_A": 0.05, "P_to_that_A": 2.48, "host_atoms_well_off_their_sites": 1, "over_the_lowest_form_eV": {"r²SCAN": 0.55}}, {"form": "E", "P": {"neighbours_A": {"Co": [2.19], "Si": [2.36, 2.39, 2.4, 2.42, 2.43, 2.45, 2.55]}, "next_atom_beyond_those_A": 3.64, "Voronoi_volume_A3": 12.0, "from_the_nearest_Co_site_A": 0.07, "Bader_charge_e": -1.56}, "antisites": ["Co on Si, 2.3 Å from the empty site", "Si on Co, 3.8 Å from the empty site"], "element_of_the_empty_site": "Co", "emptiest_Co_site_before_it_was_emptied": {"neighbours_A": {"Si": [2.3, 2.3, 2.3, 2.3, 2.3, 2.3, 2.3, 2.3]}, "next_atom_beyond_those_A": 3.76, "Voronoi_volume_A3": 10.6}, "nearest_atom_to_that_site_now_A": 0.1, "P_to_that_A": 3.73, "host_atoms_well_off_their_sites": 2, "over_the_lowest_form_eV": {"r²SCAN": 1.84}}], "main_hops": [{"hop": 1, "between_forms": ["E", "E"], "atoms_that_move_A": [["Si", 1.83], ["Si", 1.83]], "Si_at_the_top": {"neighbours_A": {"Co": [2.21], "Si": [2.33, 2.33, 2.51, 2.53, 2.62, 2.75]}, "next_atom_beyond_those_A": 3.04, "Voronoi_volume_A3": 14.2, "Bader_charge_e": -0.11}, "top_over_its_two_ends_eV": {"r²SCAN": [0.37, 0.37]}, "top_over_the_lowest_form_eV": {"r²SCAN": 2.22}}, {"hop": 2, "between_forms": ["D", "E"], "atoms_that_move_A": [["Co", 2.07], ["P", 1.94]], "P_at_the_top": {"neighbours_A": {"Co": [2.33], "Si": [2.35, 2.35, 2.37, 2.5, 2.53, 2.59, 2.7]}, "next_atom_beyond_those_A": 3.35, "Voronoi_volume_A3": 13.0, "Bader_charge_e": -1.46}, "top_over_its_two_ends_eV": {"r²SCAN": [1.73, 0.44]}, "top_over_the_lowest_form_eV": {"r²SCAN": 2.28}}], "lowest_route_in_any_direction": {"hops_in_a_repeat": 14, "repeat_A": 3.76, "highest_hop": 2, "migration_barrier_eV": {"r²SCAN": 2.28, "PBEsol": 2.21, "RPBE": 1.94}}}], "at_the_boundary": [{"defect": "P in place of Co, with one Co vacancy", "searched": {"PET-MAD": {"starts": 651, "forms": 494, "paths": 673}, "r²SCAN": {"forms": 31, "paths": 27, "further_tops_looked_at": 24}}, "forms": [{"form": "A", "P": {"height_A": 0.04, "neighbours_A": {"Si": [2.21, 2.22, 2.46, 2.5], "Co": [2.24, 2.25]}, "next_atom_beyond_those_A": 3.12, "Voronoi_volume_A3": 13.2, "from_the_nearest_Co_site_A": 1.54}, "emptiest_Co_site_before_it_was_emptied": {"height_A": 1.31, "neighbours_A": {"Si": [2.29, 2.31, 2.32, 2.34, 2.35, 2.39, 2.47], "Co": [2.54, 2.62, 2.64, 2.73, 2.73]}, "next_atom_beyond_those_A": 3.49, "Voronoi_volume_A3": 10.9}, "nearest_atom_to_that_site_now_A": 2.14, "P_to_that_A": 5.82, "over_the_lowest_form_eV": {"r²SCAN": 0.0}}, {"form": "B", "P": {"height_A": 0.05, "neighbours_A": {"Si": [2.21, 2.24, 2.32, 2.63], "Co": [2.23]}, "next_atom_beyond_those_A": 3.19, "Voronoi_volume_A3": 15.6, "from_the_nearest_Co_site_A": 1.93, "moment_muB": 0.0}, "antisites": ["Co on Si, 4.4 Å from the empty site"], "atoms_between_sites": ["P", "Si"], "element_of_the_empty_site": "Co", "emptiest_Co_site_before_it_was_emptied": {"height_A": 1.31, "neighbours_A": {"Si": [2.29, 2.31, 2.32, 2.34, 2.35, 2.39, 2.47], "Co": [2.54, 2.62, 2.64, 2.73, 2.73]}, "next_atom_beyond_those_A": 3.49, "Voronoi_volume_A3": 10.9}, "nearest_atom_to_that_site_now_A": 2.21, "P_to_that_A": 3.97, "host_atoms_well_off_their_sites": 2, "over_the_lowest_form_eV": {"r²SCAN": 2.55}}, {"form": "C", "P": {"height_A": 0.07, "neighbours_A": {"Co": [2.23], "Si": [2.29, 2.35, 2.4]}, "next_atom_beyond_those_A": 2.68, "Voronoi_volume_A3": 14.9, "from_the_nearest_Co_site_A": 0.69, "moment_muB": -0.0}, "emptiest_Co_site_before_it_was_emptied": {"height_A": 0.07, "neighbours_A": {"Si": [2.4, 2.42, 2.42, 2.43, 2.44, 2.46, 2.53, 2.55, 2.64], "Co": [2.73]}, "next_atom_beyond_those_A": 3.63, "Voronoi_volume_A3": 12.2}, "nearest_atom_to_that_site_now_A": 2.34, "P_to_that_A": 2.97, "over_the_lowest_form_eV": {"r²SCAN": 3.03}}, {"form": "D", "P": {"height_A": 0.12, "neighbours_A": {"Co": [2.24], "Si": [2.31, 2.36, 2.4]}, "next_atom_beyond_those_A": 2.76, "Voronoi_volume_A3": 14.9, "from_the_nearest_Co_site_A": 0.65, "moment_muB": -0.0}, "emptiest_Co_site_before_it_was_emptied": {"height_A": 0.03, "neighbours_A": {"Si": [2.37, 2.4, 2.43, 2.45, 2.46, 2.49, 2.52, 2.56, 2.58], "Co": [2.73]}, "next_atom_beyond_those_A": 3.63, "Voronoi_volume_A3": 12.2}, "nearest_atom_to_that_site_now_A": 2.36, "P_to_that_A": 3.01, "over_the_lowest_form_eV": {"r²SCAN": 3.14}}, {"form": "E", "P": {"height_A": 0.05, "neighbours_A": {"Co": [2.21], "Si": [2.22, 2.25, 2.35, 2.65]}, "next_atom_beyond_those_A": 3.13, "Voronoi_volume_A3": 15.7, "from_the_nearest_Co_site_A": 1.89}, "antisites": ["Co on Si, 5.8 Å from the empty site"], "atoms_between_sites": ["P", "Si"], "element_of_the_empty_site": "Co", "emptiest_Co_site_before_it_was_emptied": {"height_A": 1.31, "neighbours_A": {"Si": [2.29, 2.31, 2.32, 2.34, 2.35, 2.39, 2.47], "Co": [2.54, 2.62, 2.64, 2.73, 2.73]}, "next_atom_beyond_those_A": 3.49, "Voronoi_volume_A3": 10.9}, "nearest_atom_to_that_site_now_A": 1.26, "P_to_that_A": 4.24, "host_atoms_well_off_their_sites": 2, "over_the_lowest_form_eV": {"r²SCAN": 3.41}}], "main_hops": [{"hop": 1, "between_forms": ["D", "C"], "atoms_that_move_A": [["P", 2.34]], "P_at_the_top": {"height_A": 0.04, "neighbours_A": {"Co": [2.08], "Si": [2.14, 2.22, 2.62, 2.63]}, "next_atom_beyond_those_A": 3.2, "Voronoi_volume_A3": 16.2, "moment_muB": -0.0}, "top_over_its_two_ends_eV": {"r²SCAN": [0.47, 0.57]}, "top_over_the_lowest_form_eV": {"r²SCAN": 3.61}}, {"hop": 2, "between_forms": ["B", "E"], "atoms_that_move_A": [["Co", 2.35]], "Co_at_the_top": {"height_A": 1.17, "neighbours_A": {"Si": [2.18, 2.19, 2.34, 2.34, 2.35, 2.49], "Co": [2.61]}, "next_atom_beyond_those_A": 3.14, "Voronoi_volume_A3": 13.2}, "top_over_its_two_ends_eV": {"r²SCAN": [1.71, 0.86]}, "top_over_the_lowest_form_eV": {"r²SCAN": 4.27}}], "lowest_route_along_[1-10]": {"hops_in_a_repeat": 8, "repeat_A": {"[1-10]": 7.52, "[33-2]": 0.0}, "highest_hop": 1, "migration_barrier_eV": {"r²SCAN": 3.61, "PBEsol": 3.46, "RPBE": 3.27}}, "lowest_route_along_[33-2]": {"highest_hop": 2, "migration_barrier_eV": {"r²SCAN": 4.27, "PBEsol": 4.05, "RPBE": 3.67}}}], "result": {"in the perfect crystal": {"migration_barrier_eV": {"r²SCAN": 2.28, "PBEsol": 2.21, "RPBE": 1.94}}, "along [1-10]": {"migration_barrier_eV": {"r²SCAN": 3.61, "PBEsol": 3.46, "RPBE": 3.27}}, "along [33-2]": {"migration_barrier_eV": {"r²SCAN": 4.27, "PBEsol": 4.05, "RPBE": 3.67}}, "segregation_energy_eV_negative_if_bound": {"r²SCAN": -1.94, "PBEsol": -1.69, "RPBE": -1.76}, "easiest_top_over_the_lowest_state_in_the_perfect_crystal_eV": {"r²SCAN": 1.67, "PBEsol": 1.76, "RPBE": 1.51}, "easiest_direction_less_the_perfect_crystal_eV": {"r²SCAN": 1.32, "PBEsol": 1.25, "RPBE": 1.33}, "agreement": "The methods agree on the sign. In r²SCAN, PBEsol and RPBE the migration barrier is higher along the boundary. They span 0.08 eV, or 6% of the largest.", "with_the_segregation_energy_counted": {"about": "That difference plus the segregation energy is the change in the activation energy of the flux that this defect carries, while it's dilute and in equilibrium with the perfect crystal. A strongly bound one soon fills its sites, and then gains less. Another defect may carry more.", "easiest_direction_less_the_perfect_crystal_eV": {"r²SCAN": -0.62, "PBEsol": -0.44, "RPBE": -0.43}, "agreement": "The methods agree on the sign. In r²SCAN, PBEsol and RPBE that flux has a lower activation energy along the boundary. They span 0.19 eV, or 31% of the largest."}, "log10_rates": {"about": "The common logarithm of (kT/h) exp(−E/kT), per second, with that migration barrier as E. The prefactor is assumed, and entropies and correlation are left out, so it may be off by a few powers of ten. It's for a defect that is already there.", "at_100_C": {"easiest direction": {"r²SCAN": -35.9, "PBEsol": -33.8, "RPBE": -31.3, "spread": 4.6}, "perfect crystal": {"r²SCAN": -17.9, "PBEsol": -17.0, "RPBE": -13.3, "spread": 4.6}}, "at_400_C": {"easiest direction": {"r²SCAN": -13.9, "PBEsol": -12.8, "RPBE": -11.3, "spread": 2.6}, "perfect crystal": {"r²SCAN": -3.9, "PBEsol": -3.4, "RPBE": -1.4, "spread": 2.5}}}}, "structures": {"of": "P in place of Co, with one Co vacancy, at the boundary, relaxed in r²SCAN", "cell_A": [[9.3966, 6.233, 0.0], [-5.638, 6.233, 0.0], [0.0, 0.0, 24.167]], "boundary_at_z_A": 12.08, "symbols": "Si Si Si Si Si Si Si Si Si Si Si Si Si Si Si Si Si Si Si Si Co Co Co Co Co Co Si Si Si Si Si Si Si Si Si Si Si Si Si Si Si Si Si Si Si Si Si Si Si Si Si Si Si Si Si Si Si Si Si Si Si Si Si Si Si Si Si Si Si Si Si Si Si Si Si Si Si Si Si Si Si Si Si Si Si Si Si Si Si Si Si Si Si Si Si Si Si Si Si Si Si Si Si Si Si Si Si Si Si Si Si Si Si Si Si Si Si Si Si Si Si Si Si Si Si Si Co Co Co Co Co Co Co Co Co Co Co Co Co Co Co Co Co Co Co Co Co Co Co Co Co Co Co Co Co Co Co Co Co Co Co Co Co Co Co Co Co Co Co Co Co Co Co Co Co Co Co Co P", "lowest_form_A": [[5.77, 3.02, 0.04], [1.75, 3.0, 0.04], [3.74, 4.72, 1.1], [7.53, 4.78, 1.14], [3.75, 0.21, 1.38], [7.53, 0.15, 1.49], [1.9, 6.19, 22.57], [3.75, 0.09, 22.69], [7.52, 4.69, 23.04], [3.75, 4.53, 23.04], [7.65, 9.26, 0.04], [3.63, 9.23, 0.04], [5.62, 10.95, 1.1], [9.41, 11.02, 1.14], [5.63, 6.44, 1.38], [9.41, 6.39, 1.49], [3.78, 12.42, 22.57], [5.63, 6.33, 22.69], [9.4, 10.92, 23.04], [5.63, 10.76, 23.04], [7.51, 2.23, 22.85], [1.81, 0.6, 24.09], [5.7, 0.65, 24.14], [9.39, 8.46, 22.85], [3.69, 6.83, 24.09], [7.58, 6.89, 24.14], [5.64, 1.79, 2.29], [1.88, 1.76, 2.29], [3.77, 3.47, 3.26], [7.51, 3.48, 3.28], [1.88, 5.18, 4.05], [5.64, 5.18, 4.05], [1.88, 0.63, 4.73], [5.63, 0.63, 4.73], [3.75, 2.3, 5.54], [7.52, 2.31, 5.55], [1.88, 4.02, 6.41], [5.64, 4.03, 6.43], [3.78, 5.7, 7.23], [7.54, 5.71, 7.26], [7.52, 1.17, 7.9], [3.75, 1.16, 7.95], [1.87, 2.85, 8.72], [5.64, 2.87, 8.73], [7.52, 4.56, 9.75], [3.82, 4.55, 9.62], [7.52, 0.02, 10.3], [5.67, 6.16, 10.53], [1.88, 1.59, 10.91], [5.61, 1.61, 10.92], [3.72, 3.26, 12.05], [7.52, 3.25, 12.05], [5.61, 1.58, 13.17], [1.88, 1.57, 13.17], [5.66, 6.13, 13.56], [1.89, 6.22, 13.8], [3.82, 4.51, 14.48], [7.52, 4.52, 14.33], [5.64, 2.81, 15.37], [1.87, 2.8, 15.37], [7.52, 1.12, 16.18], [3.75, 1.11, 16.13], [7.54, 5.64, 16.83], [3.78, 5.63, 16.88], [5.64, 3.96, 17.66], [1.88, 3.94, 17.67], [7.52, 2.22, 18.53], [3.75, 2.21, 18.53], [5.64, 0.53, 19.33], [1.87, 0.53, 19.34], [1.88, 5.07, 20.05], [5.65, 5.07, 20.05], [7.51, 3.4, 20.77], [3.76, 3.36, 20.83], [1.95, 1.63, 21.77], [5.56, 1.65, 21.79], [7.52, 8.03, 2.29], [3.76, 8.0, 2.29], [5.64, 9.71, 3.27], [9.38, 9.71, 3.28], [3.76, 11.41, 4.05], [7.51, 11.42, 4.05], [3.77, 6.86, 4.73], [7.51, 6.87, 4.73], [5.64, 8.54, 5.54], [9.4, 8.54, 5.55], [3.76, 10.27, 6.45], [7.51, 10.26, 6.43], [5.61, 11.94, 7.25], [9.38, 11.94, 7.23], [9.4, 7.39, 7.95], [5.65, 7.4, 7.94], [3.76, 9.1, 8.73], [7.52, 9.09, 8.72], [9.34, 10.77, 9.62], [5.63, 10.79, 9.75], [9.4, 6.14, 10.59], [7.49, 12.4, 10.51], [3.79, 7.86, 10.91], [7.52, 7.84, 10.92], [5.65, 9.47, 12.05], [9.38, 9.47, 12.05], [7.52, 7.81, 13.17], [3.79, 7.83, 13.17], [7.49, 12.37, 13.58], [3.76, 12.35, 13.51], [5.63, 10.76, 14.34], [9.34, 10.73, 14.47], [7.52, 9.04, 15.37], [3.76, 9.04, 15.36], [9.4, 7.33, 16.12], [5.64, 7.34, 16.14], [9.38, 11.87, 16.86], [5.62, 11.86, 16.85], [7.5, 10.19, 17.66], [3.76, 10.19, 17.63], [9.4, 8.45, 18.53], [5.65, 8.44, 18.53], [7.52, 6.77, 19.33], [3.76, 6.76, 19.33], [3.75, 11.3, 20.05], [7.52, 11.3, 20.05], [9.39, 9.63, 20.77], [5.64, 9.59, 20.83], [3.83, 7.86, 21.77], [7.44, 7.88, 21.79], [5.64, 4.11, 2.03], [1.87, 4.04, 2.05], [3.76, 1.2, 3.45], [7.52, 1.2, 3.48], [3.77, 4.6, 5.24], [7.52, 4.62, 5.26], [1.87, 1.72, 6.74], [5.63, 1.74, 6.74], [5.68, 5.15, 8.49], [1.88, 5.13, 8.45], [7.52, 2.25, 9.98], [3.75, 2.29, 9.97], [7.53, 5.65, 12.04], [3.95, 5.73, 12.03], [3.75, 2.26, 14.12], [7.52, 2.22, 14.11], [5.68, 5.09, 15.6], [1.88, 5.08, 15.64], [5.63, 1.66, 17.34], [1.87, 1.65, 17.34], [7.53, 4.53, 18.82], [3.76, 4.5, 18.87], [3.76, 1.07, 20.6], [7.52, 1.08, 20.59], [1.85, 3.91, 22.08], [5.66, 3.96, 22.1], [7.52, 10.34, 2.03], [3.75, 10.28, 2.05], [5.64, 7.43, 3.45], [9.4, 7.43, 3.48], [5.63, 10.84, 5.25], [9.39, 10.84, 5.24], [3.77, 7.96, 6.74], [7.52, 7.96, 6.74], [7.48, 11.38, 8.48], [3.76, 11.37, 8.54], [9.4, 8.5, 9.98], [5.65, 8.5, 9.96], [9.17, 11.91, 12.04], [5.64, 11.87, 12.04], [5.65, 8.47, 14.13], [9.4, 8.47, 14.11], [7.48, 11.32, 15.6], [3.76, 11.32, 15.55], [7.53, 7.89, 17.34], [3.77, 7.89, 17.34], [9.39, 10.75, 18.83], [5.63, 10.74, 18.87], [5.64, 7.3, 20.59], [9.4, 7.31, 20.59], [3.73, 10.14, 22.08], [7.54, 10.2, 22.1], [1.87, 4.88, 12.04]], "top_of_the_easiest_route_A": [[5.77, 3.02, 0.04], [1.75, 3.0, 0.04], [3.74, 4.72, 1.1], [7.53, 4.78, 1.14], [3.75, 0.21, 1.38], [7.53, 0.15, 1.49], [1.9, 6.19, 22.57], [3.75, 0.09, 22.69], [7.52, 4.69, 23.04], [3.75, 4.53, 23.04], [7.65, 9.26, 0.04], [3.63, 9.23, 0.04], [5.62, 10.95, 1.1], [9.41, 11.02, 1.14], [5.63, 6.44, 1.38], [9.41, 6.39, 1.49], [3.78, 12.42, 22.57], [5.63, 6.33, 22.69], [9.4, 10.92, 23.04], [5.63, 10.76, 23.04], [7.51, 2.23, 22.85], [1.81, 0.6, 24.09], [5.7, 0.65, 24.14], [9.39, 8.46, 22.85], [3.69, 6.83, 24.09], [7.58, 6.89, 24.14], [5.63, 1.8, 2.27], [1.88, 1.77, 2.28], [3.76, 3.48, 3.25], [7.5, 3.48, 3.26], [1.87, 5.19, 4.03], [5.63, 5.2, 4.03], [1.89, 0.64, 4.71], [5.63, 0.66, 4.72], [3.76, 2.32, 5.52], [7.5, 2.32, 5.52], [1.88, 4.06, 6.41], [5.63, 4.04, 6.38], [3.72, 5.73, 7.2], [7.51, 5.74, 7.16], [7.5, 1.18, 7.92], [3.75, 1.2, 7.94], [1.88, 2.88, 8.67], [5.61, 2.89, 8.7], [7.45, 4.57, 9.46], [3.81, 4.61, 9.63], [7.45, 0.07, 10.48], [5.66, 6.18, 10.47], [1.88, 1.49, 10.96], [5.6, 1.72, 10.96], [3.68, 3.3, 12.13], [7.71, 3.18, 12.1], [5.64, 1.58, 13.19], [1.92, 1.47, 13.22], [5.65, 6.14, 13.63], [1.87, 6.12, 13.56], [3.76, 4.51, 14.4], [7.51, 4.46, 14.62], [5.63, 2.79, 15.4], [1.89, 2.81, 15.38], [7.52, 1.09, 16.14], [3.77, 1.1, 16.16], [7.49, 5.65, 16.92], [3.74, 5.62, 16.88], [5.63, 3.94, 17.69], [1.89, 3.96, 17.66], [7.52, 2.2, 18.55], [3.77, 2.21, 18.55], [5.65, 0.53, 19.35], [1.88, 0.53, 19.36], [1.88, 5.07, 20.06], [5.64, 5.07, 20.07], [7.51, 3.38, 20.79], [3.76, 3.35, 20.84], [1.96, 1.63, 21.78], [5.56, 1.65, 21.8], [7.52, 8.03, 2.28], [3.76, 8.0, 2.28], [5.65, 9.71, 3.25], [9.38, 9.72, 3.27], [3.76, 11.43, 4.02], [7.52, 11.43, 4.03], [3.76, 6.87, 4.69], [7.51, 6.89, 4.72], [5.64, 8.55, 5.52], [9.39, 8.57, 5.53], [3.75, 10.28, 6.36], [7.52, 10.29, 6.4], [5.64, 11.98, 7.17], [9.41, 11.98, 7.2], [9.4, 7.46, 7.89], [5.64, 7.42, 7.91], [3.75, 9.05, 8.57], [7.54, 9.13, 8.71], [9.34, 10.87, 9.64], [5.7, 10.8, 9.47], [9.35, 6.38, 10.25], [7.54, 12.46, 10.48], [3.77, 7.74, 10.91], [7.53, 7.86, 10.93], [5.41, 9.41, 12.09], [9.5, 9.58, 12.12], [7.48, 7.71, 13.2], [3.76, 7.74, 13.22], [7.55, 12.38, 13.63], [3.76, 12.49, 13.98], [5.65, 10.71, 14.62], [9.4, 10.74, 14.4], [7.53, 9.03, 15.39], [3.76, 9.02, 15.43], [9.4, 7.37, 16.24], [5.63, 7.33, 16.15], [9.42, 11.87, 16.86], [5.67, 11.87, 16.94], [7.52, 10.18, 17.69], [3.76, 10.15, 17.74], [9.4, 8.46, 18.55], [5.63, 8.44, 18.56], [7.52, 6.76, 19.35], [3.75, 6.76, 19.36], [3.75, 11.31, 20.07], [7.54, 11.3, 20.07], [9.39, 9.63, 20.78], [5.65, 9.58, 20.85], [3.83, 7.86, 21.78], [7.44, 7.88, 21.8], [5.64, 4.11, 2.02], [1.87, 4.04, 2.04], [3.76, 1.21, 3.44], [7.51, 1.21, 3.46], [3.75, 4.62, 5.22], [7.51, 4.62, 5.21], [1.88, 1.76, 6.71], [5.63, 1.76, 6.74], [5.6, 5.18, 8.42], [1.87, 5.18, 8.49], [7.49, 2.32, 9.98], [3.71, 2.34, 10.0], [1.89, 4.05, 10.81], [3.83, 5.65, 12.1], [3.76, 2.23, 14.14], [7.53, 2.25, 14.13], [5.62, 5.08, 15.62], [1.88, 5.08, 15.57], [5.65, 1.65, 17.36], [1.89, 1.67, 17.37], [7.51, 4.51, 18.87], [3.76, 4.5, 18.88], [3.76, 1.07, 20.6], [7.52, 1.07, 20.61], [1.85, 3.91, 22.09], [5.66, 3.96, 22.11], [7.52, 10.34, 2.02], [3.75, 10.27, 2.04], [5.64, 7.44, 3.43], [9.4, 7.45, 3.47], [5.64, 10.86, 5.21], [9.4, 10.87, 5.23], [3.75, 7.96, 6.68], [7.52, 8.0, 6.73], [7.54, 11.42, 8.44], [3.75, 11.41, 8.41], [9.44, 8.63, 10.01], [5.66, 8.52, 9.96], [3.77, 10.06, 10.57], [9.36, 11.92, 12.05], [5.63, 8.52, 14.13], [9.4, 8.46, 14.12], [7.55, 11.31, 15.63], [3.76, 11.29, 15.74], [7.5, 7.9, 17.36], [3.76, 7.86, 17.37], [9.41, 10.76, 18.84], [5.65, 10.73, 18.91], [5.64, 7.3, 20.61], [9.4, 7.32, 20.6], [3.73, 10.14, 22.09], [7.54, 10.2, 22.11], [9.37, 5.2, 12.13]]}, "notes_on_the_results": {"doubts": ["For P in place of Co, with one Co vacancy, at the boundary: its route along [33-2] passes a form with an atom on another element's site, and such routes weren't sought systematically.", "For P in place of Co, with one Co vacancy, in the perfect crystal: its route in any direction passes a form with an atom on another element's site, and such routes weren't sought systematically."]}, "run_times": ["search for forms and paths on the learned potential PET-MAD (179 atoms): 17,586 s on 16 vCPUs (AMD EPYC).", "r²SCAN relaxations of forms, paths and saddles in the DFT code, 17 runs (179 atoms): 27 to 435 s each on one H100.", "force constants on the learned potential PET-MAD, from which DFT's optimiser starts, 12 runs (179 atoms): 136 to 598 s each on 8 vCPUs (AMD EPYC, Intel Xeon).", "search for forms and paths on the learned potential PET-MAD, 18 runs (95 to 179 atoms): 2 to 6,052 s each on 8 vCPUs (AMD EPYC, Intel Xeon).", "r²SCAN single point, with a search for lower electronic states, in the DFT code, 11 runs (95 to 324 atoms): 37 to 99 s each on one H100.", "PBEsol stresses of the perfect crystal, for its lattice, in the DFT code (3 atoms): 6 s on 16 vCPUs (AMD EPYC).", "PBEsol single point, with a search for lower electronic states, in the DFT code, 4 runs (179 to 180 atoms): 23 to 26 s each on one H100.", "RPBE stresses of the perfect crystal, for its lattice, in the DFT code (3 atoms): 6 s on 16 vCPUs (AMD EPYC).", "RPBE single point, with a search for lower electronic states, in the DFT code, 3 runs (179 atoms): 23 to 25 s each on one H100.", "RPBE single point, with a search for lower electronic states, in the DFT code (180 atoms): 26 s on one H200.", "r²SCAN relaxations of forms, paths and saddles in the DFT code, 9 runs (95 atoms): 88 to 646 s each on 8 vCPUs (AMD EPYC, AMD EPYC 9755, Intel Xeon, Intel Xeon 6975P-C).", "r²SCAN single point, with a search for lower electronic states, in the DFT code, 8 runs (95 to 96 atoms): 340 to 603 s each on 8 vCPUs (AMD EPYC, AMD EPYC 9755).", "r²SCAN single point, with a search for lower electronic states, in the DFT code, in which at least one calculation stopped for want of memory (95 atoms): 831 s on 8 vCPUs (AMD EPYC 9755).", "PBEsol single point, with a search for lower electronic states, in the DFT code, 4 runs (95 to 96 atoms): 137 to 270 s each on 8 vCPUs (AMD EPYC).", "RPBE single point, with a search for lower electronic states, in the DFT code, 4 runs (95 to 96 atoms): 137 to 295 s each on 8 vCPUs (AMD EPYC, Intel Xeon).", "r²SCAN relaxation (95 atoms): 93 s on 8 vCPUs (AMD EPYC 9755).", "r²SCAN relaxation (323 atoms): 12 s on one H100."]}